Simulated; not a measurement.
{"formula": "Cu2CdI2Br2", "space_group": "P2", "property": "orbital make-up of the electronic states", "method": {"name": "r²SCAN+rVV10, with Löwdin's projections of the states", "program": "our DFT code", "known_error": "In our tests on 61 crystals, our DFT code and VASP agreed within 0.05 eV on a centre and 1 point on a share nine times in ten, but another choice of orbitals often changes a share by 10 to 60% of itself, and typically moves a centre by 0.1 eV, or by 0.3 for an early metal's d and 0.7 for a metal's p."}, "notes": ["Our DFT code projects the states on free atoms' orbitals, made orthogonal by Löwdin's method, and our own script averages over energy, so counts and shares are approximate.", "A shell's centre is the mean energy of the middle 80% of its filled states, over all its element's atoms, and its marks are the means around their 10% and 90% points. Its count includes its share of the bonds, so a formally empty shell has one too.", "In our tests against measurement (in arXiv:1505.05245 and arXiv:2007.11150), r²SCAN put the d states of Zn and Cd 1.6 to 3.2 eV too high.", "Energies are from the valence-band top, and states are counted down to −12 eV, or −17 for Cd 4d, I 5p and Br 4p. A shell may have gaps between its marks, so its centre is a mean and needn't be a level. Weight in a distant band can pull a mark far out, and the centre too.", "The shares of the highest filled and the lowest empty state are means over any states that are degenerate with them. Those within 0.3 eV can differ, since a flatter band nearby can outweigh that state.", "These states are calculated without spin–orbit coupling, which would split Br 4p and I 5p.", "The remaining notes are on the crystal's structure and ground state.", "r²SCAN binds monovalent Cu in halides too weakly against divalent Cu and the metal, by 0.3 to 0.5 eV for each Cu atom in our tests against measurement. So it makes the real CuCl, CuBr and CuI unstable, and halides with less Cu too stable.", "r²SCAN+rVV10 puts Cu's and Ag's filled d levels too high, so such a compound's gap is typically 1 to 2 eV too narrow, and can close."], "caution": "Some of these results are doubtful; see the notes after them.", "structure": {"cell": {"a": 5.931, "b": 5.744, "c": 6.045, "beta": 91.93}, "sites": [["Cu", "1a", 0, 0, 0], ["Cu", "1c", 0.5, 0.5063, 0], ["Cd", "1b", 0, 0.5134, 0.5], ["I", "2e", 0.2765, 0.232, 0.2501], ["Br", "2e", 0.2552, 0.7669, 0.7726]], "relaxed_in": "r²SCAN+rVV10", "starting_structure": "a calculated one from the Open Quantum Materials Database"}, "values": {"filled_shells": {"Cu 3d": {"electrons_per_atom": 9.9, "centre_eV": -1.09, "lower_mark_eV": -2.9, "upper_mark_eV": -0.4}, "Cd 4d": {"electrons_per_atom": 10.0, "centre_eV": -9.07, "lower_mark_eV": -9.1, "upper_mark_eV": -8.9}, "I 5p": {"electrons_per_atom": 5.5, "centre_eV": -3.25, "lower_mark_eV": -5.0, "upper_mark_eV": -0.9}, "Br 4p": {"electrons_per_atom": 5.6, "centre_eV": -3.87, "lower_mark_eV": -5.3, "upper_mark_eV": -1.6}}, "shares_within_0.3_eV_of_the_valence_band_top_percent": {"Cu 3d": 66, "I 5p": 20, "Br 4p": 12, "the rest": 2}, "shares_within_0.3_eV_of_the_conduction_band_bottom_percent": {"I 5p": 11, "Br 4p": 8, "Cu 3d": 3, "the rest": 77}, "shares_of_the_highest_filled_state_percent": {"Cu 3d": 58, "I 5p": 26, "Br 4p": 14, "the rest": 1}, "shares_of_the_lowest_empty_state_percent": {"I 5p": 9, "Br 4p": 6, "Cu 3d": 3, "the rest": 82}}, "ground_state": {"method": "r²SCAN+rVV10", "program": "our DFT code", "energy_above_hull_meV_per_atom": 78, "magnetic_order": "none"}, "notes_on_the_results": {"notes": ["The rest of the states lies in shells that aren't named, such as most elements' outer s, or in no orbital, as between the atoms. At the conduction-band bottom it is so large that the named shells are a poor description. Most metals' empty p shells aren't projected on, so their neighbours' counts and shares take in part of that weight."]}, "run_times": {"this_property": ["Our DFT code, r²SCAN+rVV10 single point with density of states (7 atoms, 100 k-points, 900-point k-mesh for the density of states): 64 s on 16 vCPUs (Intel Xeon)."]}}